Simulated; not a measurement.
{"formula": "LaRh3Sb", "space_group": "Imma", "property": "Mössbauer parameters", "of": {"nucleus": "121Sb"}, "method": {"name": "r²SCAN", "program": "dft", "known_error": "In our tests its isomer shifts missed 16 measured ones by 0.5 mm/s on average, and its quadrupole couplings missed 83 measured ones of various elements, three of them Sb's, by 10% in the median."}, "notes": ["The parameters are for atoms at rest. Velocities are for the γ ray of 37.13 keV. The coupling is eQVzz, for the ground level's tabulated quadrupole moment Q of −543 mb (Stone, IAEA, INDC(NDS)-0833, 2021).", "The isomer shift is against InSb, from the density at the nucleus by a straight line that is fitted to the measured shifts of 16 sites. In our tests that line put InSb itself at +0.47 mm/s, and not at zero. How well it ranks similar crystals hasn't been tested.", "Spin–orbit coupling is left out, which can move the gradients at and beside Sb. In our tests it moved some heavy elements' by next to nothing, and Bi's in Bi₂Se₃ by over half."], "values": {"sites": {"Sb": {"isomer_shift_mm_per_s": 2.08, "quadrupole_coupling_mm_per_s": -7.38, "Vzz_1e21_V_per_m2": 16.8, "asymmetry": 0.06, "Vzz_axis": "along b"}}}, "structure": {"cell": {"a": 5.639, "b": 7.78, "c": 8.854}, "sites": [["La", "4e", 0, 0.25, 0.4879], ["Rh", "4e", 0, 0.25, 0.8006], ["Rh", "8g", 0.25, 0.0481, 0.25], ["Sb", "4a", 0, 0, 0]], "relaxed_in": "r²SCAN", "starting_structure": "a calculated one from the Alexandria database"}, "ground_state": {"method": "r²SCAN", "program": "dft", "energy_above_hull_meV_per_atom": 78, "magnetic_order": "none"}, "notes_on_the_results": {"notes": ["By Löwdin's projections, Sb's valence shell holds 1.47 s and 3.38 p electrons, of which the p orbital along the axis of Vzz holds 1.03 electrons, and the two across it 1.17 each on average. These counts move charge from anions to cations, so they compare only between sites with like neighbours, and to about 0.03 electron. In our tests an imbalance of under 0.2 electron followed the gradient poorly. In a few test crystals an s electron was worth about −19 mm/s of shift, and a p electron +1."]}, "run_times": {"this_property": ["r²SCAN single point with electric field gradients, 2 runs (10 atoms): 25 s (1,008 k-points) and 52 s (2,304 k-points) on 16 vCPUs (Intel Xeon).", "r²SCAN single point (10 atoms, 500 k-points): 71 s on 4 vCPUs (Intel Xeon).", "Together these used 25 vCPU-minutes."]}}